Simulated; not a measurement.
{"formula": "GaSnCl3", "space_group": "R-3", "property": "Mössbauer parameters", "of": {"nucleus": "119Sn"}, "method": {"name": "r²SCAN+rVV10", "program": "dft", "known_error": "In our tests its isomer shifts missed 27 measured ones by 0.12 mm/s on average, and its splittings were typically a quarter off, and too large for tin(II)."}, "notes": ["The parameters are for atoms at rest. Velocities are for the γ ray of 23.87 keV. The splitting has the sign of eQVzz, for the excited level's tabulated quadrupole moment Q of −132 mb (Stone, IAEA, INDC(NDS)-0833, 2021).", "The isomer shift is against CaSnO₃ or SnO₂, from the density at the nucleus by a straight line that is fitted to the measured shifts of 27 sites. How well it ranks similar crystals hasn't been tested.", "Spin–orbit coupling is left out, which can move the gradients at and beside Sn. In our tests it moved some heavy elements' by next to nothing, and Bi's in Bi₂Se₃ by over half.", "The remaining notes are on the crystal's structure and ground state.", "The gap of a halide in r²SCAN+rVV10 is typically 25 to 35% too narrow, by our tests."], "caution": "The crystal's structure or ground state is in some doubt; see the notes after the results.", "structure": {"cell": {"a": 8.015, "c": 15.082}, "sites": [["Ga", "6c", 0, 0, 0.1135], ["Sn", "6c", 0, 0, 0.3606], ["Cl", "18f", 0.0008, 0.2509, 0.7498]], "relaxed_in": "r²SCAN+rVV10", "starting_structure": "a guess, made by putting other elements into another crystal's structure, and relaxing or resizing it with learned potentials"}, "values": {"sites": {"Sn": {"isomer_shift_mm_per_s": 3.77, "quadrupole_splitting_mm_per_s": 1.16, "Vzz_1e21_V_per_m2": -14.0, "asymmetry": 0, "Vzz_axis": "along c"}}}, "ground_state": {"method": "r²SCAN+rVV10", "program": "dft", "energy_above_hull_meV_per_atom": 109, "magnetic_order": "none"}, "notes_on_the_results": {"notes": ["By Löwdin's projections, Sn's valence shell holds 1.87 s and 1.42 p electrons, of which the p orbital along the axis of Vzz holds 0.57 electrons, and the two across it 0.42 each on average. These counts move charge from anions to cations, so they compare only between sites with like neighbours, and to about 0.03 electron. In our tests an imbalance of under 0.2 electron followed the gradient poorly. In a few test crystals an s electron was worth about +3.6 mm/s of shift, and a p electron −0.4.", "The remaining notes are on the crystal's structure and ground state.", "The crystal's relaxation moved far from the starting structure."]}, "run_times": {"this_property": ["r²SCAN+rVV10 single point with electric field gradients (10 atoms, 162 k-points): 34 s on 4 vCPUs (Intel Xeon).", "r²SCAN+rVV10 single point (10 atoms, 162 k-points): 24 s on 4 vCPUs (Intel Xeon).", "Together these used 3.9 vCPU-minutes."]}}